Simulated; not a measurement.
{"formula": "PtSi", "space_group": "Pnma", "property": "dilute substitutional solute", "of": {"solute": "Mg"}, "method": {"name": "r²SCAN supercell, relaxed in a fixed cell and corrected for its strain", "program": "dft", "known_error": "In pure non-magnetic metals, plain r²SCAN missed 22 measured heats of solution by 0.13 eV on average and up to 0.5, 32 changes of volume by 0.6 Å³ and up to 3.8, with transition metals' the worst, and 18 bindings with a vacancy by 0.07 eV and up to 0.2, and all three heats at saturation were 0.3 to 0.7 eV too high; no compound was checked."}, "notes": ["One atom of Mg took the place of one of Si or Pt in a supercell of 64 atoms that repeats every 10.9 Å, and the atoms were relaxed in the fixed cell. Each of two unlike sites was calculated.", "No site between the atoms was calculated. Each relaxation kept its starting symmetry, so a lower form with less would have been missed. Zero-point motion and the entropy of vibrations are left out.", "The values leave out spin–orbit coupling."], "structure": {"cell": {"a": 5.616, "b": 3.61, "c": 5.95}, "sites": [["Pt", "4c", 0.0069, 0.25, 0.1938], ["Si", "4c", 0.3223, 0.25, 0.9176]], "relaxed_in": "r²SCAN", "starting_structure": "a measured one from the Crystallography Open Database"}, "values": {"replaces": "Si", "heat_of_solution_from_its_element_eV": -1.43, "chemical_potential_of_the_replaced_atom_for_that_heat_from_its_element_eV": -0.44, "heat_of_solution_at_saturation_eV": -0.23, "change_of_volume_Å3_per_solute_atom": 1.5}, "ground_state": {"method": "r²SCAN", "program": "dft", "energy_above_hull_meV_per_atom": 0, "magnetic_order": "none"}, "notes_on_the_results": {"notes": ["Its heat of solution on Si is −1.43 eV, counted from hcp Mg (space group P6_3/mmc), so dissolving it gives off heat. That is for the growth of the host that favours the solute most, with a chemical potential, counted from the element at 0 K, of −0.44 eV for Si, in equilibrium with solid Pt₆Si₅ from the Materials Project. It would be 0.59 eV on Pt, in the growth that favours each. At saturation the heat on Si is −0.23 eV, with chemical potentials, counted from the elements at 0 K, of −1.20 eV for Mg and −0.44 eV for Si, in equilibrium with solid Pt₆Si₅ from the Materials Project and solid Mg₄Pt₇Si₆ (structure by analogy). With little or no cost even then, it may dissolve far beyond the dilute limit, or form a compound that isn't listed.", "Relaxing moves the nearest atoms: 6 Pt by 0.03 to 0.21 Å outwards; 2 Si by 0.04 Å inwards on average. By the cell's stress and the host's bulk modulus, each atom of Mg would swell the crystal by 1.5 Å³, or 10% of a mean atom's volume. No moment was put on the solute."]}, "run_times": {"this_property": ["Choice of a supercell: 3 s on 16 vCPUs (Intel Xeon).", "r²SCAN single point, 3 runs (8 atoms, 1,152 k-points): 19 to 21 s each on 4 vCPUs (AMD EPYC), summing to 59 s.", "r²SCAN single point, 4 runs (64 atoms): from 53 s (16 k-points, spin-polarised) to 2.7 min (144 k-points) on 16 vCPUs (AMD EPYC), summing to 7.2 min.", "r²SCAN relaxation in a fixed cell, 4 runs (64 atoms, 16 k-points): from 46 s to 50 s (both of those: 5 steps) on 16 vCPUs (AMD EPYC), summing to 3.1 min.", "Together these used 2.8 vCPU-hours.", "Its runs, timed or not, include those on the perfect crystal, but not any shared ones behind its elements' energies and its competing phases."]}}